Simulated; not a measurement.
{"formula": "Zn2SnF6", "space_group": "P-31m", "property": "band gap", "method": {"name": "HSE06, without phonons or spin–orbit coupling, but for the values that name the coupling", "program": "dft", "known_error": "In our tests on ten ionic halides to which it gave 4 to 6 eV, HSE06 was 1.1 to 2.6 eV narrower than the measured band gap."}, "notes": ["HSE06's band edges were sought on its k-mesh, at points where the ground state's bands lie at or near their edges, and where its own levels pointed to a narrower gap. So a place that symmetry doesn't fix is usually taken from those bands, and is only rough.", "The change that spin–orbit coupling makes to the gap is from HSE06 made self-consistent with it.", "Coordinates of k are in the reciprocal axes of the conventional cell."], "structure": {"cell": {"a": 5.332, "c": 5.109}, "sites": [["Zn", "2c", "1/3", "2/3", 0], ["Sn", "1b", 0, 0, 0.5], ["F", "6k", 0.3628, 0, 0.2165]], "relaxed_in": "r²SCAN", "starting_structure": "a calculated one from the Alexandria database"}, "values": {"band_gap_eV": 4.48, "gap_type": "indirect", "valence_top_at": "near k = (0.66, −0.33, 0.23)", "conduction_bottom_at": "A", "least_direct_gap_eV": 4.93, "least_direct_gap_at": "A", "band_gap_with_spin_orbit_eV": 4.45, "least_direct_gap_with_spin_orbit_eV": 4.9}, "ground_state": {"method": "r²SCAN", "program": "dft", "energy_above_hull_meV_per_atom": 47, "band_gap_eV": 3.52, "band_gap_with_spin_orbit_eV": 3.5, "magnetic_order": "none"}, "run_times": {"this_property": ["HSE06 single point with band energies, 2 runs (9 atoms, 4×4×4 k-mesh): 13 s (bands at 1 k-point) and 14 s (bands at 2 k-points) on 16 vCPUs (AMD EPYC).", "HSE06+SOC single point with band energies (9 atoms, 4×4×4 k-mesh, bands at 1 k-point): 66 s on 16 vCPUs (AMD EPYC).", "Together these used 25 vCPU-minutes."]}}